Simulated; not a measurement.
{"formula": "Na5BaCl7", "space_group": "Cmcm", "property": "relaxed structure and formation energy", "method": {"name": "r²SCAN+rVV10", "program": "dft"}, "notes": ["A learned potential took the relaxation's first steps, and DFT finished it. No distortion of lower symmetry was looked for, except any that an order of spins or orbitals brings, so the crystal may be unstable against one.", "The hull is built from a list of measured and predicted phases of these elements, in the same method. Most of those were relaxed by a learned potential and then loosely by DFT, which in a few left the potential's cell as it was.", "A label such as Na1 counts that element's sites, in the structure's order.", "The formation energy is relative to bcc Na, bcc Ba and Cl₂ molecules.", "Our list of phases has no other structure of this formula, so none was compared.", "The gap of a halide in r²SCAN+rVV10 is typically 25 to 35% too narrow, by our tests."], "structure": {"cell": {"a": 4.086, "b": 12.941, "c": 23.317}, "sites": [["Na", "4a", 0, 0, 0], ["Na", "8f", 0, 0.2743, 0.0706], ["Na", "8f", 0, 0.4588, 0.6411], ["Ba", "4c", 0, 0.7969, 0.25], ["Cl", "4c", 0, 0.4698, 0.25], ["Cl", "8f", 0, 0.0956, 0.6114], ["Cl", "8f", 0, 0.1806, 0.173], ["Cl", "8f", 0, 0.3654, 0.5347]], "relaxed_in": "r²SCAN+rVV10", "before_relaxation": {"source": "a calculated one from the Alexandria database", "space_group": "Cmcm", "cell": {"a": 4.17, "b": 13.289, "c": 23.844}, "sites": [["Na", "4a", 0, 0, 0], ["Na", "8f", 0, 0.2756, 0.0704], ["Na", "8f", 0, 0.4587, 0.6413], ["Ba", "4c", 0, 0.7976, 0.25], ["Cl", "4c", 0, 0.4658, 0.25], ["Cl", "8f", 0, 0.0929, 0.6104], ["Cl", "8f", 0, 0.1844, 0.1736], ["Cl", "8f", 0, 0.3651, 0.5352]]}}, "values": {"formation_energy_eV_per_atom": -2.326, "energy_above_hull_meV_per_atom": 25, "cohesive_energy_eV_per_atom": 3.64, "band_gap_eV": 5.45, "gap_is_direct": false, "least_direct_gap_eV": 5.6, "density_g_per_cm3": 2.7, "volume_Å3_per_atom": 23.71, "magnetic_order": "none", "dimensions_of_bonding": 3, "is_polar": false, "nearest_neighbours_Å": {"Na–Cl": 2.68, "Ba–Cl": 3.03}, "neighbours": {"Na1": "6 Cl (4 at 2.80 and 2 at 2.88 Å) [NaCl₆ octahedron, angles 86 to 94°]", "Na2 and Na3": "6 Cl at 2.68 to 2.85 Å [NaCl₆ octahedron, angles 87 to 94°]", "Ba": "8 Cl (2 at 3.03, 4 at 3.11 and 2 at 3.52 Å)", "Cl1": "2 Na at 2.70 Å (140° apart) and 2 Ba at 3.03 Å", "Cl2": "5 Na (2 at 2.79, 2 at 2.81 and 1 at 2.88 Å) and 1 Ba at 3.52 Å", "Cl3": "3 Na (1 at 2.68 and 2 at 2.83 Å) and 2 Ba at 3.11 Å", "Cl4": "6 Na at 2.72 to 2.85 Å"}, "shortest_distances_of_other_pairs_Å": {"Na–Na": 3.82}, "lowest_mixture_of_other_formulas": [{"formula": "NaCl", "space_group": "Fm-3m", "share_of_atoms": 0.769, "formation_energy_eV_per_atom": -2.147, "structure_is_from": "the Materials Project"}, {"formula": "BaCl2", "space_group": "Pnma", "share_of_atoms": 0.231, "formation_energy_eV_per_atom": -3.03, "structure_is_from": "the Materials Project"}], "energy_above_that_mixture_meV_per_atom": 25}, "notes_on_the_results": {"notes": ["Through its 6 Cl, Na1 shares edges with 12 Na, and corners with 4 Na (Na–Cl–Na 179°) and 2 Ba. Through its 6 Cl, Na2 shares edges with 10 Na and 2 Ba, and corners with 5 Na (Na–Cl–Na 174 to 180°). Through its 6 Cl, Na3 shares edges with 7 Na and 3 Ba, and corners with 4 Na (Na–Cl–Na 140 to 180°) and 2 Ba. Through its 8 Cl, Ba shares faces with 2 Ba, edges with 10 Na, and corners with 6 Na.", "No moments survive from a start with parallel spins.", "The band gap is indirect, from Γ to the zone-boundary point k = (0, 1, 0). The least direct gap lies at a point near k = (0, 0.83, 0). Here k is in the reciprocal axes of the conventional cell."], "on_the_method": {"known_error": "On compounds with a large volume per atom in our tests, it missed measured formation enthalpies by 0.06 eV per atom and volumes by 1.7% on average. Its competing phases and elements may have used any of our builds. Put on one zero, their energies agreed within 0.13 meV per atom in nine of ten, but about one magnetic run in fifty ended in another state."}}, "run_times": {"relaxation_and_ground_state": ["The learned potential PET-MAD, first guess at the structure, which DFT may not use (26 atoms): 16 s on 4 vCPUs (AMD EPYC).", "r²SCAN+rVV10 single point, 2 runs (26 atoms): 7 s (20 k-points, spin-polarised) and 17 s (80 k-points) on 16 vCPUs.", "r²SCAN+rVV10 relaxation (26 atoms, 20 k-points, 5 steps): 14 s on 16 vCPUs (Intel Xeon).", "r²SCAN+rVV10 single point with band energies, 3 runs (26 atoms, 20 k-points): from 9 s (bands at 43 k-points) to 11 s (bands at 13 k-points) on 16 vCPUs, summing to 29 s.", "Together these used 19 vCPU-minutes."]}}